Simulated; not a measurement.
{"formula": "Co3(PO4)2", "space_group": "P2_1/c", "property": "vacancy", "of": {"defect": "Co vacancy", "site": ["Co", "4e", 0.0195, 0.1395, 0.6147], "charge": 0}, "method": {"name": "r²SCAN+U (U = 2.3 eV on Co) supercell, relaxed in a fixed cell", "program": "dft", "known_error": ""}, "notes": ["It is in an antiferromagnetic supercell of 104 atoms that repeats every 10.1 Å.", "With a U, the energy of elemental Co has a shift that is fitted to measured formation enthalpies.", "In the compound the chemical potential of Co is at most its element's, and wherever it is lower, the vacancy costs less by as much.", "Only the neutral defect was calculated, though in a crystal with a gap a charged one may cost less.", "An element's sites are numbered in the order in which the structure lists them.", "The remaining notes are on the crystal's structure and ground state.", "In our tests on oxides, the gap in r²SCAN with a U missed measured ones by 0.5 eV on average, and was about as often too wide as too narrow.", "r²SCAN+U can choose the wrong magnetic order, or give one to a crystal that really has none."], "values": {"formation_energy_with_its_atom_put_in_its_element_eV": 4.4, "element_as": "Co's fitted energy", "change_of_net_moment_muB": 1.0}, "structure": {"cell": {"a": 5.064, "b": 8.371, "c": 8.798, "beta": 120.79}, "sites": [["Co", "2a", 0, 0, 0], ["Co", "4e", 0.0195, 0.1395, 0.6147], ["P", "4e", 0.3425, 0.6944, 0.3027], ["O", "4e", 0.1955, 0.6371, 0.7441], ["O", "4e", 0.1889, 0.5795, 0.1431], ["O", "4e", 0.2767, 0.6432, 0.4472], ["O", "4e", 0.3102, 0.1951, 0.1267]], "relaxed_in": "r²SCAN+U (U = 2.3 eV on Co)", "starting_structure": "a measured one from the Crystallography Open Database"}, "ground_state": {"method": "r²SCAN+U", "program": "dft", "energy_above_hull_meV_per_atom": 0, "magnetic_order": "antiferromagnetic"}, "notes_on_the_results": {"notes": ["Of the sites that DFT relaxed, the cheapest is Co2.", "Relaxing moves the nearest atoms: 5 O by up to 0.24 Å outwards.", "The crystal's gap in r²SCAN+U is 3.61 eV, and the vacancy leaves 1.0 empty states in it, about 0.5 eV above the valence band, and 1.0 empty states in it, about 0.8 eV above the valence band, and 3.0 empty states in it, about 1.5 eV above the valence band, and 1.0 empty states in it, about 2.3 eV above the valence band, and 2.0 empty states in it, about 3.0 eV above the valence band. Further empty levels lie down to about 0.1 eV under the conduction band.", "If Co's charge in the crystal is +2, as was assumed, its vacancy leaves two holes. A U can hold them on single atoms, so relaxations were started with them on chosen atoms, and with none chosen. In the lowest, they go partly to 1 Co at 3.0 Å and 1 Co at 3.2 Å from the empty site. The moment within those atoms' spheres is 2.9 μB, against 2.6 in the crystal. Of the three starts, two ended in that state. The start on 1 Co at 3.0 Å and 1 Co at 4.5 Å didn't finish, and might be lower. No start put a lone hole on a single anion. Other placements may be lower.", "A learned potential (PET-OMat) gave DFT its first guesses, and found no other low minimum by pushing the atoms around this vacancy. Two further starting structures for DFT, on one of the sites, had a new bond between two of the vacancy's anions. Those gave no clearly lower form. Also relaxed: Co1 from its first guess, 0.32 eV higher (its largest move is O's 0.30 Å); Co1 from a pushed guess, 0.89 eV higher (its largest move is Co's 1.48 Å and its shortest new contact is Co–O at 1.78 Å)."]}, "run_times": {"this_property": ["The learned potential PET-OMat, relaxations of a supercell with a vacancy (103 atoms, 2 defect positions): 5.1 min on 16 vCPUs (AMD EPYC).", "r²SCAN+U relaxation in a fixed cell, 15 runs (9 k-points, spin-polarised): from 1.8 min (104 atoms, 5 steps) to 40 min (103 atoms, 21 steps) on 16 vCPUs, summing to 3.4 h.", "r²SCAN+U relaxation in a fixed cell, with its SCF unconverged (103 atoms, 9 k-points, spin-polarised): 37 min on 16 vCPUs (Intel Xeon).", "r²SCAN+U single point, 3 runs (spin-polarised): from 18 s (52 atoms, 18 k-points) to 5.0 min (103 atoms, 18 k-points) on 16 vCPUs (Intel Xeon), summing to 6.0 min.", "Together these used 67 vCPU-hours.", "Its runs, timed or not, include those on the perfect crystal, but not any shared ones behind its element's energy."]}}